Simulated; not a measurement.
{"formula": "Y3Pt2Ga7", "space_group": "Cmmm", "property": "orbital make-up of the electronic states", "method": {"name": "r²SCAN, with Löwdin's projections of the states", "program": "our DFT code", "known_error": "In our tests on 61 crystals, our DFT code and VASP agreed within 0.05 eV on a centre and 1 point on a share nine times in ten, but another choice of orbitals often changes a share by 10 to 60% of itself, and typically moves a centre by 0.1 eV, or by 0.3 for an early metal's d and 0.7 for a metal's p."}, "notes": ["Our DFT code projects the states on free atoms' orbitals, made orthogonal by Löwdin's method, and our own script averages over energy, so counts and shares are approximate.", "A shell's centre is the mean energy of the middle 80% of its filled states, over all its element's atoms, and its marks are the means around their 10% and 90% points. Its count includes its share of the bonds, so a formally empty shell has one too.", "Energies are from the Fermi level, and states are counted down to −12 eV, or −17 for Y 4d, Ga 4s and Ga 4p. A shell may have gaps between its marks, so its centre is a mean and needn't be a level. Weight in a distant band can pull a mark far out, and the centre too.", "Densities of states are of both spins, and are converged to about 5%, except beside narrow peaks and in dips. Those at the Fermi level are averaged over about 0.1 eV, so beside a steep edge they take in its tail.", "The rest of the states lies in shells that aren't named, such as most elements' outer s, or in no orbital, as between the atoms. Most metals' empty p shells aren't projected on, so their neighbours' counts and shares take in part of that weight.", "The d shell of Y is wide enough to take in part of the neighbours' states, so its weight in the filled states and at the Fermi level can be too high.", "These states are calculated without spin–orbit coupling, which would split Pt 5d."], "structure": {"cell": {"a": 4.205, "b": 26.31, "c": 4.204}, "sites": [["Y", "2a", 0, 0, 0], ["Y", "4j", 0, 0.3184, 0.5], ["Pt", "4i", 0, 0.1319, 0], ["Ga", "2c", 0.5, 0, 0.5], ["Ga", "4i", 0, 0.2251, 0], ["Ga", "4i", 0, 0.4187, 0], ["Ga", "4j", 0, 0.0813, 0.5]], "relaxed_in": "r²SCAN", "starting_structure": "a calculated one from the Alexandria database"}, "values": {"filled_shells": {"Y 4d": {"electrons_per_atom": 2.1, "centre_eV": -2.53, "lower_mark_eV": -7.0, "upper_mark_eV": -0.4}, "Pt 5d": {"electrons_per_atom": 8.9, "centre_eV": -4.04, "lower_mark_eV": -5.6, "upper_mark_eV": -2.3}, "Ga 4s": {"electrons_per_atom": 1.1, "centre_eV": -6.72, "lower_mark_eV": -9.4, "upper_mark_eV": -2.4}, "Ga 4p": {"electrons_per_atom": 2.2, "centre_eV": -3.22, "lower_mark_eV": -7.7, "upper_mark_eV": -0.7}}, "states_at_the_fermi_level_per_eV_per_atom": 0.36, "mean_states_per_eV_per_atom_in_ranges_from_the_fermi_level": {"−1.5 to 0 eV": 0.48, "−0.3 to 0 eV": 0.35, "0 to 0.3 eV": 0.35, "0 to 1.5 eV": 0.37}, "shares_at_the_fermi_level_percent": {"Ga 4p": 43, "Y 4d": 37, "Pt 5d": 10, "Ga 4s": 5, "the rest": 4}, "states_at_the_fermi_level_per_eV_per_atom_of_its_element": {"Y 4d": 0.53, "Pt 5d": 0.22, "Ga 4s": 0.032, "Ga 4p": 0.27}}, "ground_state": {"method": "r²SCAN", "program": "our DFT code", "energy_above_hull_meV_per_atom": 32, "magnetic_order": "none"}, "notes_on_the_results": {"notes": ["Within 1.5 eV of the Fermi level the density of states, per eV and atom and averaged over about 0.1 eV, is highest (0.60) at −1.30 eV. Within 1.5 eV of the Fermi level it is lowest (0.24) at +1.35 eV."]}, "run_times": {"this_property": ["Our DFT code, r²SCAN single point with density of states (12 atoms, 9×9×9 k-mesh, 16×16×16 k-mesh for the density of states): 77 s on 16 vCPUs (AMD EPYC)."]}}